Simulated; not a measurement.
{"formula": "Ce2Ir2Pb", "space_group": "P4/mbm", "property": "optical response and colour of a metal", "method": {"name": "r²SCAN", "program": "dft", "known_error": "In our tests on 21 metals, its reflectance near 633 nm missed the measured one by 4 percentage points in the median, but by 19 to 28 in copper, TiN and AuAl₂, and in an earlier test by 38 in VN."}, "notes": ["The spectrum is that of independent particles, without local fields or spin–orbit coupling. The free electrons' damping isn't calculated, but taken as 0.1 eV. The transitions between bands are smeared by 0.1 eV, and their lifetimes, which would smooth peaks and dips, are left out.", "A reflectance is a flat surface's at normal incidence, and the colour is that of its mirror reflection in daylight. They and ε are means over polarisations. The film is free-standing and has that mean ε, and the sunlight is AM1.5G. The sphere is far smaller than the wavelength, and a value for a range is a mean over photon energy.", "Correlation, which makes the electrons of a narrow f band heavier, is left out, so the real plasma energies are probably lower. r²SCAN misplaces the f levels of Ce, so the transitions from or to them are unreliable.", "The lowest plasmon is taken as the first energy at which ε₁ rises through zero with an ε₂ under 2, or under 5 if that zero is sharp. The strongest peak of energy loss can lie far higher. Over 8 eV ε₁ often grazes zero, so the plasmon can be many eV wide, and another zero could have counted. Its energy hasn't been tested against measurement.", "The remaining notes are on the crystal's structure and ground state.", "r²SCAN leaves the 4f electron of trivalent Ce at the Fermi level, which can make an insulator a metal. A partly filled 4f shell has several states in r²SCAN, and a calculation can end in one that is up to 0.1 eV per atom above the lowest."], "values": {"unscreened_plasma_energy_of_free_electrons_eV": 2.89, "least_unscreened_plasma_energy_over_polarisations_eV": 2.7, "polarisation_of_plasmon_and_onset": "along c", "lowest_plasmon_eV": 11.17, "interband_onset_eV": null, "reflectance_percent": {"450 nm": 58, "550 nm": 58, "633 nm": 63, "650 nm": 62}, "permittivity_at_633_nm": {"ε1": -2.3, "ε2": 33}, "interband_ε2": {"0.5 eV": 67, "0.75 eV": 44, "1 eV": 35, "1.25 eV": 35, "1.5 eV": 42, "2 eV": 31, "3 eV": 19, "5 eV": 9.4}, "plasmonic_quality_−ε1/ε2_at_633_nm": 0.07, "colour_CIELAB": {"L*": 81, "a*": 3, "b*": 1, "C*": 3}, "sunlight_absorbed_by_an_opaque_piece_percent": 39, "daylight_through_a_10_nm_film_percent": 16, "width_of_hyperbolic_range_eV": 0.0, "absorption_of_a_small_sphere_in_water_um2_per_um3": {"400 to 700 nm": 11, "700 to 1350 nm": 3.3}, "mean_interband_ε2_from_800_to_2500_nm": 42}, "structure": {"cell": {"a": 7.785, "c": 3.664}, "sites": [["Ce", "4g", 0.1707, 0.6707, 0], ["Ir", "4h", 0.3682, 0.8682, 0.5], ["Pb", "2b", 0, 0, 0.5]], "relaxed_in": "r²SCAN", "starting_structure": "a calculated one from the Alexandria database"}, "ground_state": {"method": "r²SCAN", "program": "dft", "energy_above_hull_meV_per_atom": 3, "magnetic_order": "none"}, "notes_on_the_results": {"notes": ["The free electrons' plasma energy is 2.89 eV (2.7 across c and 3.2 along c). The plasmon is given for light polarised along c, where the crystal conducts best. That polarisation's ε₁ first rises through zero at 0.75 eV, but with an ε₂ of 40 that is too damped to count as a plasmon. The lowest zero that is sharp, or has little loss, is the plasmon at 11.17 eV.", "Up to 8 eV, the mean ε₂ of the transitions between bands has a local peak of 43 at 1.5 eV. For light polarised along c, the ε₂ of the transitions between bands is already over 1 at 0.3 eV, the lowest energy that is looked at, so no onset is given. A clear window, in which it stays under 1 just above the plasmon, is looked for only where the plasmon lies under 5 eV.", "At 633 nm, by axis, ε is 0.23 + 32i across c and −7.4 + 35i along c. Depending on the polarisation, it reflects 61% across c and 66% along c, a contrast of 5 points.", "The absorption of a small sphere of it in water has no strong, clear peak between 0.5 and 5 eV, but rises to 55 μm² per μm³ by 5 eV. The sphere's plasmon needs ε₁ near −3.5 and a small ε₂.", "From 1.81 eV to 1.96 eV, ε₁ is negative for one polarisation and positive for another. But to count as hyperbolic it has to be larger in size than ε₂ in both, and no such range is 0.05 eV wide. Within that stretch it comes nearest at 1.86 eV, where ε is 1.9 + 33i across c and −3.0 + 41i along c."]}, "run_times": {"this_property": ["r²SCAN single point with independent-particle optics (10 atoms, 256 k-points, 205 bands, k·p interpolation between the k-points): 3.5 min on 4 vCPUs (Intel Xeon)."]}}